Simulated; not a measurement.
{"formula": "BaAuAl2", "space_group": "Cmcm", "property": "optical response and colour of a metal", "method": {"name": "r²SCAN", "program": "dft", "known_error": "In our tests on 21 metals, its reflectance near 633 nm missed the measured one by 4 percentage points in the median, but by 19 to 28 in copper, TiN and AuAl₂, and in an earlier test by 38 in VN."}, "notes": ["The spectrum is that of independent particles, without local fields or spin–orbit coupling. The free electrons' damping isn't calculated, but taken as 0.1 eV. The transitions between bands are smeared by 0.1 eV, and their lifetimes, which would smooth peaks and dips, are left out.", "A reflectance is a flat surface's at normal incidence, and the colour is that of its mirror reflection in daylight. They and ε are means over polarisations. The film is free-standing and has that mean ε, and the sunlight is AM1.5G. The sphere is far smaller than the wavelength, and a value for a range is a mean over photon energy. The dip is the lowest clear local minimum from 390 to 750 nm, and its place is only rough.", "r²SCAN puts the filled d bands of Au too high, so any transitions from them begin too low, in a true metal by some tenths of an eV.", "The lowest plasmon is taken as the first energy at which ε₁ rises through zero with an ε₂ under 2, or under 5 if that zero is sharp. The strongest peak of energy loss can lie far higher. Over 8 eV ε₁ often grazes zero, so the plasmon can be many eV wide, and another zero could have counted. Its energy hasn't been tested against measurement."], "values": {"unscreened_plasma_energy_of_free_electrons_eV": 4.07, "least_unscreened_plasma_energy_over_polarisations_eV": 3.14, "polarisation_of_plasmon_and_onset": "along a", "lowest_plasmon_eV": 8.66, "interband_onset_eV": null, "reflectance_percent": {"450 nm": 43, "550 nm": 45, "633 nm": 48, "650 nm": 48}, "permittivity_at_633_nm": {"ε1": -0.56, "ε2": 13}, "dip_in_reflectance": {"wavelength_nm": 390, "reflectance_percent": 41}, "interband_ε2": {"0.5 eV": 45, "0.75 eV": 33, "1 eV": 22, "1.25 eV": 20, "1.5 eV": 15, "2 eV": 13, "3 eV": 11, "5 eV": 5.7}, "plasmonic_quality_−ε1/ε2_at_633_nm": 0.04, "colour_CIELAB": {"L*": 73, "a*": 2, "b*": 3, "C*": 4}, "sunlight_absorbed_by_an_opaque_piece_percent": 46, "daylight_through_a_10_nm_film_percent": 35, "width_of_hyperbolic_range_eV": 0.0, "absorption_of_a_small_sphere_in_water_um2_per_um3": {"400 to 700 nm": 21, "700 to 1350 nm": 7.8}, "mean_interband_ε2_from_800_to_2500_nm": 26}, "structure": {"cell": {"a": 4.327, "b": 12.662, "c": 7.417}, "sites": [["Ba", "4c", 0, 0.046, 0.25], ["Au", "4c", 0, 0.7742, 0.25], ["Al", "8f", 0, 0.3174, 0.0635]], "relaxed_in": "r²SCAN", "starting_structure": "a calculated one from the Alexandria database"}, "ground_state": {"method": "r²SCAN", "program": "dft", "energy_above_hull_meV_per_atom": 0, "magnetic_order": "none"}, "notes_on_the_results": {"notes": ["The free electrons' plasma energy is 4.07 eV (4.6 along a, 3.1 along b and 4.3 along c). The plasmon is given for light polarised along a, where the crystal conducts best. That polarisation's ε₁ first rises through zero at 2.24 eV, but with an ε₂ of 11 that is too damped to count as a plasmon. The lowest zero that is sharp, or has little loss, is the plasmon at 8.66 eV.", "For light polarised along a, the ε₂ of the transitions between bands is already over 1 at 0.3 eV, the lowest energy that is looked at, so no onset is given. A clear window, in which it stays under 1 just above the plasmon, is looked for only where the plasmon lies under 5 eV.", "At 633 nm, by axis, ε is −1.7 + 12i along a, −1.2 + 14i along b and 1.2 + 14i along c. Depending on the polarisation, it reflects 48% along a, 50% along b and 46% along c, a contrast of 4 points.", "The absorption of a small sphere of it in water has no strong, clear peak between 0.5 and 5 eV, but rises to 97 μm² per μm³ by 5 eV. The sphere's plasmon needs ε₁ near −3.5 and a small ε₂.", "From 0.84 eV to 4.06 eV, ε₁ is negative for one polarisation and positive for another, and that is the widest of several such stretches. But to count as hyperbolic it has to be larger in size than ε₂ in both, and no such range is 0.05 eV wide. Within that stretch it comes nearest at 3.37 eV, where ε is −0.87 + 12i along a, 2.7 + 8.7i along b and −5.1 + 15i along c."]}, "run_times": {"this_property": ["r²SCAN single point with independent-particle optics (8 atoms, 300 k-points, 104 bands, k·p interpolation between the k-points): 79 s on 4 vCPUs (AMD EPYC)."]}}